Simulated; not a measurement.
{"formula": "ZnNiMnF6", "space_group": "P-31c", "property": "lattice thermal conductivity", "of": {"temperature_K": 600}, "method": {"name": "the phonons' Boltzmann equation with three-phonon, four-phonon and isotope scattering but none by spins, and wave-like tunnelling between branches, on forces from r²SCAN+U", "program": "The DFT code, phono3py 4.13 and FourPhonon 1.3, with our own scripts for the force constants", "known_error": "In our tests near 300 K, some in PBEsol, crystals that were too anharmonic for this method or had imaginary modes came out at 0.3 to 4 times the measured value."}, "notes": ["The crystal is taken as perfectly ordered, and any mixing of its elements on one kind of site, as in a solid solution, would usually lower the conductivity, and greatly if their masses differ widely.", "The forces are those of the ferrimagnetic state that was calculated, at 0 K. Heat that the spins carry is left out, and so is their scattering of phonons. That scattering would lower the lattice's part, above all where the spins are disordered. In our test at 300 K, MnF₂, MnO and MnTe, and NiO and Fe₂O₃ with a U, came out at 0.7 to 1.4 times their measured conductivities, but Cr₂O₃ at 3.4 times.", "Wavevectors q are in the reciprocal axes of the conventional cell.", "The remaining notes are on the crystal's structure and ground state.", "In our tests on five chlorides and bromides, the gap in r²SCAN with a U was up to 1.5 eV too narrow. We have tested no fluoride, whose gap may be several eV too narrow.", "r²SCAN+U can choose the wrong magnetic order, or give one to a crystal that really has none."], "caution": "Some of these results are doubtful; see the notes after them.", "values": {"conductivity_W_per_m_K": null}, "structure": {"cell": {"a": 5.171, "c": 9.19}, "sites": [["Zn", "2c", "1/3", "2/3", 0.25], ["Ni", "2d", "2/3", "1/3", 0.25], ["Mn", "2b", 0, 0, 0], ["F", "12i", 0.003, 0.3434, 0.632]], "relaxed_in": "r²SCAN+U (U = 2.4 eV on Ni and 1.7 eV on Mn)", "starting_structure": "a calculated one from the Alexandria database"}, "ground_state": {"method": "r²SCAN+U", "program": "dft", "energy_above_hull_meV_per_atom": 10, "magnetic_order": "ferrimagnetic"}, "notes_on_the_results": {"notes": ["The conductivity isn't settled, since in displacements as large as thermal motion's at 600 K the cubic forces are 31.5% of the harmonic ones, and we trust force constants of the lattice at rest only up to 30%. Its phonons' widths are on average 5.9% of their frequencies. The fitted force constants give no imaginary phonon.", "The solution itself came to 2.82 W/(m K), as a mean over directions. That and the figures below may be far off, and count as no values. In our tests, crystals that were too anharmonic mostly came out at 0.4 to 0.9 times their measured conductivities, but CuI at 4 times. The force constants were fitted to the forces in 78 randomly displaced supercells, with Born charges found by perturbation theory with PBEsol+U, on the crystal as relaxed in that, with a U of 3.9 eV on Mn and 6.2 eV on Ni.", "By direction, the solution came to 3.04 W/(m K) in the plane of a and b, and 2.39 along c.", "The heat capacity is 3.37 MJ/(m³ K). In displacements as large as classical thermal motion's, the cubic forces are 32% of the harmonic ones. The strongest bonds set that figure, which says little of a loosely held atom. Over all the modes, most of which carry little heat, the phonons' widths are on average 5.9% of their frequencies. Four-phonon collisions make 13% of the scattering of those that carry the heat.", "Half of the heat is carried by phonons below 62 cm⁻¹, and nine tenths below 168, in a spectrum that reaches 492. Half is carried by free paths of over 11 nm, in modes that hold 0.91% of the heat capacity. Half is carried by phonons that are faster than 2.6 km/s, and half by those that live longer than 3.8 ps. These medians follow whichever modes still carry the heat, so more scattering can raise them.", "By frequency, in steps of 25 cm⁻¹ from zero, the shares of the heat are 6, 34, 20, 15, 6, 5, 5, 2, 2 and 1%, with 4% above 250. By branch, counted from the lowest at each wavevector, the first 6 carry 27, 18, 23, 3, 6 and 2%, and the other 48 together 22%.", "These are the 8 modes with the largest shares of the heat on this mesh of 405 wavevectors, each with its number of equivalent wavevectors, its frequency, speed and lifetime, and their joint share: branch 3 at q = (1/9, 0, 0), ×6, 48 cm⁻¹, 5.7 km/s, 8.9 ps, 7.3%; branch 1 at q = (1/9, 0, 1/5), ×12, 26 cm⁻¹, 2.5 km/s, 22 ps, 5.9%; branch 3 at q = (1/9, 0, 1/5), ×12, 63 cm⁻¹, 5.3 km/s, 3.9 ps, 4.6%; branch 1 at q = (1/9, 0, 0), ×6, 23 cm⁻¹, 2.8 km/s, 21 ps, 3.9%; branch 2 at q = (1/9, 0, 1/5), ×12, 33 cm⁻¹, 3.0 km/s, 8.7 ps, 3.3%; branch 3 at q = (0, 0, 1/5), ×2, 35 cm⁻¹, 4.7 km/s, 17 ps, 3.0%; branch 2 at q = (1/9, 0, 0), ×6, 27 cm⁻¹, 3.2 km/s, 11 ps, 2.8%; branch 1 at q = (1/9, 0, 2/5), ×12, 40 cm⁻¹, 2.7 km/s, 9.5 ps, 2.2%. The modes nearest Γ also stand for the longer waves that the mesh misses, so their shares, and those of the lowest frequencies, depend on the mesh.", "It would be 12% higher without four-phonon scattering, the same with one isotope of each element, and the same by relaxation times. Tunnelling between modes gives 24% of it, or 0.67 W/(m K), which is left out of the shares of the heat above. Our own correction for the longest sound waves, which phono3py's mesh samples poorly, gives 11% of the conductivity. In grains of 100 nm, whose walls scatter every phonon, it is 2.45 W/(m K), or 87% as much. That includes 0.67 W/(m K) of tunnelling, which was calculated again with the walls' scattering added to the modes' widths. Of the heat in those grains, tunnelling aside, half is carried below 67 cm⁻¹ and nine tenths below 182, and the lowest three branches carry 61%. With tunnelling, the conductivity within such a grain is 2.64 W/(m K) along a, 2.64 along b and 2.08 along c. Tunnelling isn't calculated again for the mean values without four-phonon scattering and with one isotope of each element, but is held at 0.67 W/(m K).", "By the fitted force constants, the lowest optical mode at Γ is 97 cm⁻¹, moving the atoms mostly perpendicular to c, with 42% of its kinetic energy on F, 32% on Zn and 26% on Ni; and the lowest mode of the waves that double the cell, at A, is 57 cm⁻¹, moving the atoms mostly perpendicular to c, with 40% of its kinetic energy on F, 24% on Zn, 20% on Ni and 16% on Mn. A mode can be low because its atoms are heavy, so these shares needn't show which atom is held most loosely.", "At 600 K its phonons are strongly damped. Heat then also shifts their frequencies, which is left out, and can change the value by a third or more.", "A separate calculation of its harmonic spectrum, by frozen waves, found no imaginary mode at its own wavevectors."]}, "run_times": {"this_property": ["Drawing of randomly displaced supercells: 2 s on 4 vCPUs (AMD EPYC).", "r²SCAN+U single point, 82 runs (spin-polarised): from 7 s (54 atoms, 6 k-points) to 64 s (90 atoms, 6 k-points) on 16 vCPUs, summing to 31 min.", "PBEsol+U single point, 2 runs (18 atoms, spin-polarised): 10 s (48 k-points) and 23 s (196 k-points) on 4 vCPUs (Intel Xeon).", "PBEsol+U relaxation (18 atoms, 48 k-points, spin-polarised, 5 steps): 20 s on 4 vCPUs (Intel Xeon).", "PBEsol+U single point with band energies (18 atoms, 196 k-points, bands at 52 k-points, spin-polarised): 11 s on 16 vCPUs (Intel Xeon).", "PBEsol+U single point with band energies (18 atoms, 196 k-points, bands at 3 k-points, spin-polarised): 25 s on 4 vCPUs (Intel Xeon).", "PBEsol+U DFPT permittivity and Born charges with their ground state (18 atoms, 48 k-points, further k-points of its own for the field's response, spin-polarised): 15 s on 16 vCPUs (AMD EPYC).", "phono3py and FourPhonon, phonon Boltzmann transport with three-phonon scattering and randomly sampled four-phonon processes, after a fit of force constants to given forces (18 atoms, 405 three-phonon q-points): 4.4 min on 16 vCPUs (Intel Xeon).", "Together these used 9.7 vCPU-hours."]}}